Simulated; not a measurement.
{"material": "amorphous Nb₀.₆Zr₀.₄O₁.₆₇N₀.₄₂ on 4H-SiC", "family": "amorphous insulators on GaN and silicon carbide", "design": {"channel": "4H-SiC", "host": "Nb", "guest": "Zr", "share": 0.4, "nitrogen": 0.2}, "what": "one periodic stack of amorphous Nb₀.₆Zr₀.₄O₁.₆₇N₀.₄₂ and 4H-SiC(0001), with two interfaces", "formula": "Nb18Zr12C120H24N14O60Si120", "method": "Quenched from the melt with the learned potential PET-MAD, and partly relaxed in r²SCAN with the channel's inner planes held. The barriers use this stack's line-up, HSE06 edges for the channel, and dielectric-dependent PBE0 edges for the vibrating glass. The channel is two mirrored halves, whose backs are capped with hydrogen and face each other across a gap.", "check_against_measurements": {"summary": "Barriers for holes were compared with 18 photoemission values from three groups, mostly of simple oxides on GaN. A change of insulator within one group's values was 0.63 eV off, against 1.03 eV for predicting no change, but among the metal oxides alone it was hardly better than predicting no change. Barriers for electrons failed the same check (1.6 eV off, no better than no change), and oxynitrides, the interface's own dipole and the other properties are unchecked.", "properties": {"barrier for holes": {"bar": "missed, with an error in a change of 0.63 eV, where 0.5 was allowed and predicting no change gives 1.03", "least_change_taken_as_resolved": "0.65 eV"}}, "failed": {"barrier for electrons": "an error in a change of 1.63 eV, against a bar of 0.50 and 1.60 for predicting no change"}}, "known_limit": "Against 12 measured cases on GaN and SiC, ten of this method's conduction edges were within about 0.8 eV, as often high as low. MgO's was about 3 eV too low, and that of an oxide of Al and Ti 1.5 eV too high. So a change in the barrier for electrons between insulators was no better than predicting none.", "caveats": ["By our own rule, a cell is partly crystallised if its cations' strongest Bragg peak is over half a perfect crystal's. Glassy ones have 0.15 to 0.4 of it, and some lie between.", "The hybrid's gaps of these glasses can miss those of real films by about 2 eV either way. Silica's is 9.9 eV against a measured 8.9 (Afanas'ev and Stesmans, 2000), and MgO's barriers on GaN are 2.3 eV for holes and 0.1 for electrons, against a measured 1.2 and 2.8 (Supardan and colleagues, 2019)."], "quench_ps": 13.8, "partly_crystallised": false, "strongest_bragg_peak_of_the_cations": 0.268, "barriers_ev": {"electrons": -0.378, "holes": 1.068}, "r2scan_gap_at_one_k_point_ev": 2.201, "largest_force_left_ev_angstrom": 0.26, "structure_from_learned_potential": {"lattice_angstrom": [[9.228, 5.328, 0.0], [-9.228, 5.328, 0.0], [0.0, 0.0, 43.19]], "sites_fractional": [["Si", 0.0038, 0.5048, 0.6352], ["Si", 0.1667, 0.8365, 0.6365], ["Si", 0.0025, 0.0083, 0.6326], ["Si", 0.167, 0.3394, 0.6342], ["Si", 0.335, 0.6748, 0.6373], ["Si", 0.3297, 0.1684, 0.6346], ["Si", 0.4987, 0.5053, 0.6356], ["Si", 0.667, 0.8413, 0.6339], ["Si", 0.5024, 0.0072, 0.6344], ["Si", 0.6682, 0.3393, 0.6337], ["Si", 0.8332, 0.6748, 0.6354], ["Si", 0.8366, 0.1744, 0.6348], ["C", 0.169, 0.6718, 0.6211], ["C", 0.333, 0.0029, 0.6208], ["C", 0.1687, 0.1738, 0.619], ["C", 0.3343, 0.5074, 0.6212], ["C", 0.499, 0.838, 0.6205], ["C", 0.4989, 0.3375, 0.6211], ["C", 0.6649, 0.6711, 0.6206], ["C", 0.834, 0.0057, 0.6196], ["C", 0.6687, 0.1722, 0.6195], ["C", 0.8361, 0.5068, 0.6211], ["C", 0.0022, 0.8389, 0.6205], ["C", 0.0012, 0.3386, 0.6195], ["Si", 0.1674, 0.6676, 0.5769], ["Si", 0.333, 0.0001, 0.5766], ["Si", 0.1671, 0.168, 0.5758], ["Si", 0.3335, 0.5018, 0.5768], ["Si", 0.4992, 0.8337, 0.5765], ["Si", 0.4995, 0.334, 0.5766], ["Si", 0.6661, 0.6672, 0.5765], ["Si", 0.8332, 0.001, 0.576], ["Si", 0.6672, 0.1674, 0.5761], ["Si", 0.8342, 0.5013, 0.5767], ["Si", 0.0005, 0.8339, 0.5765], ["Si", 0.0, 0.3341, 0.5761], ["C", 0.1667, 0.5, 0.5618], ["C", 0.3333, 0.8333, 0.5618], ["C", 0.1667, 1.0, 0.5618], ["C", 0.3333, 0.3333, 0.5618], ["C", 0.5, 0.6667, 0.5618], ["C", 0.5, 0.1667, 0.5618], ["C", 0.6667, 0.5, 0.5618], ["C", 0.8333, 0.8333, 0.5618], ["C", 0.6667, 1.0, 0.5618], ["C", 0.8333, 0.3333, 0.5618], ["C", 0.0, 0.6667, 0.5618], ["C", 0.0, 0.1667, 0.5618], ["Si", 0.1667, 0.5, 0.5179], ["Si", 0.3333, 0.8333, 0.5179], ["Si", 0.1667, 1.0, 0.5179], ["Si", 0.3333, 0.3333, 0.5179], ["Si", 0.5, 0.6667, 0.5179], ["Si", 0.5, 0.1667, 0.5179], ["Si", 0.6667, 0.5, 0.5179], ["Si", 0.8333, 0.8333, 0.5179], ["Si", 0.6667, 1.0, 0.5179], ["Si", 0.8333, 0.3333, 0.5179], ["Si", 0.0, 0.6667, 0.5179], ["Si", 0.0, 0.1667, 0.5179], ["C", 0.1667, 0.6667, 0.5033], ["C", 0.3333, 0.0, 0.5033], ["C", 0.1667, 0.1667, 0.5033], ["C", 0.3333, 0.5, 0.5033], ["C", 0.5, 0.8333, 0.5033], ["C", 0.5, 0.3333, 0.5033], ["C", 0.6667, 0.6667, 0.5033], ["C", 0.8333, 0.0, 0.5033], ["C", 0.6667, 0.1667, 0.5033], ["C", 0.8333, 0.5, 0.5033], ["C", 0.0, 0.8333, 0.5033], ["C", 0.0, 0.3333, 0.5033], ["Si", 0.1667, 0.6667, 0.4596], ["Si", 0.3333, 0.0, 0.4596], ["Si", 0.1667, 0.1667, 0.4596], ["Si", 0.3333, 0.5, 0.4596], ["Si", 0.5, 0.8333, 0.4596], ["Si", 0.5, 0.3333, 0.4596], ["Si", 0.6667, 0.6667, 0.4596], ["Si", 0.8333, 0.0, 0.4596], ["Si", 0.6667, 0.1667, 0.4596], ["Si", 0.8333, 0.5, 0.4596], ["Si", 0.0, 0.8333, 0.4596], ["Si", 0.0, 0.3333, 0.4596], ["C", 1.0, 0.5, 0.4452], ["C", 0.1667, 0.8333, 0.4452], ["C", 0.0, 0.0, 0.4452], ["C", 0.1667, 0.3333, 0.4452], ["C", 0.3333, 0.6667, 0.4452], ["C", 0.3333, 0.1667, 0.4452], ["C", 0.5, 0.5, 0.4452], ["C", 0.6667, 0.8333, 0.4452], ["C", 0.5, 1.0, 0.4452], ["C", 0.6667, 0.3333, 0.4452], ["C", 0.8333, 0.6667, 0.4452], ["C", 0.8333, 0.1667, 0.4452], ["Si", 1.0, 0.5, 0.4013], ["Si", 0.1667, 0.8333, 0.4013], ["Si", 0.0, 0.0, 0.4013], ["Si", 0.1667, 0.3333, 0.4013], ["Si", 0.3333, 0.6667, 0.4013], ["Si", 0.3333, 0.1667, 0.4013], ["Si", 0.5, 0.5, 0.4013], ["Si", 0.6667, 0.8333, 0.4013], ["Si", 0.5, 1.0, 0.4013], ["Si", 0.6667, 0.3333, 0.4013], ["Si", 0.8333, 0.6667, 0.4013], ["Si", 0.8333, 0.1667, 0.4013], ["C", 0.1667, 0.6667, 0.3867], ["C", 0.3333, 0.0, 0.3867], ["C", 0.1667, 0.1667, 0.3867], ["C", 0.3333, 0.5, 0.3867], ["C", 0.5, 0.8333, 0.3867], ["C", 0.5, 0.3333, 0.3867], ["C", 0.6667, 0.6667, 0.3867], ["C", 0.8333, 0.0, 0.3867], ["C", 0.6667, 0.1667, 0.3867], ["C", 0.8333, 0.5, 0.3867], ["C", 0.0, 0.8333, 0.3867], ["C", 0.0, 0.3333, 0.3867], ["H", 0.1667, 0.6667, 0.3619], ["H", 0.3333, 0.0, 0.3619], ["H", 0.1667, 0.1667, 0.3619], ["H", 0.3333, 0.5, 0.3619], ["H", 0.5, 0.8333, 0.3619], ["H", 0.5, 0.3333, 0.3619], ["H", 0.6667, 0.6667, 0.3619], ["H", 0.8333, 0.0, 0.3619], ["H", 0.6667, 0.1667, 0.3619], ["H", 0.8333, 0.5, 0.3619], ["H", 0.0, 0.8333, 0.3619], ["H", 0.0, 0.3333, 0.3619], ["Si", 0.9994, 0.4955, 0.9994], ["Si", 0.164, 0.8271, 0.999], ["Si", 0.0019, 0.9984, 0.0001], ["Si", 0.1632, 0.3285, 0.999], ["Si", 0.3317, 0.6631, 0.9984], ["Si", 0.3331, 0.1661, 0.9996], ["Si", 0.4986, 0.4965, 0.0006], ["Si", 0.6656, 0.8291, 0.9993], ["Si", 0.4997, 0.999, 0.9994], ["Si", 0.6674, 0.3332, 0.0012], ["Si", 0.8314, 0.6657, 0.0004], ["Si", 0.8334, 0.1663, 0.0007], ["C", 0.1659, 0.6632, 0.0139], ["C", 0.3313, 0.997, 0.0133], ["C", 0.1672, 0.1656, 0.0144], ["C", 0.3303, 0.4963, 0.0139], ["C", 0.4991, 0.8319, 0.0134], ["C", 0.4995, 0.3308, 0.015], ["C", 0.6649, 0.6642, 0.0151], ["C", 0.8329, 0.9975, 0.0135], ["C", 0.6655, 0.1647, 0.0147], ["C", 0.8342, 0.4992, 0.014], ["C", 0.0005, 0.8316, 0.0146], ["C", 0.0, 0.3314, 0.015], ["Si", 0.1666, 0.666, 0.0579], ["Si", 0.3328, 0.9993, 0.0578], ["Si", 0.167, 0.1668, 0.0582], ["Si", 0.3323, 0.4994, 0.0579], ["Si", 0.4997, 0.833, 0.0577], ["Si", 0.4997, 0.3328, 0.0585], ["Si", 0.6663, 0.6664, 0.0584], ["Si", 0.8332, 0.9993, 0.0579], ["Si", 0.6663, 0.1661, 0.0584], ["Si", 0.8337, 0.5, 0.0582], ["Si", 0.0004, 0.8332, 0.0582], ["Si", 0.0005, 0.3334, 0.0584], ["C", 0.1667, 0.5, 0.0727], ["C", 0.3333, 0.8333, 0.0727], ["C", 0.1667, 1.0, 0.0727], ["C", 0.3333, 0.3333, 0.0727], ["C", 0.5, 0.6667, 0.0727], ["C", 0.5, 0.1667, 0.0727], ["C", 0.6667, 0.5, 0.0727], ["C", 0.8333, 0.8333, 0.0727], ["C", 0.6667, 1.0, 0.0727], ["C", 0.8333, 0.3333, 0.0727], ["C", 0.0, 0.6667, 0.0727], ["C", 0.0, 0.1667, 0.0727], ["Si", 0.1667, 0.5, 0.1166], ["Si", 0.3333, 0.8333, 0.1166], ["Si", 0.1667, 1.0, 0.1166], ["Si", 0.3333, 0.3333, 0.1166], ["Si", 0.5, 0.6667, 0.1166], ["Si", 0.5, 0.1667, 0.1166], ["Si", 0.6667, 0.5, 0.1166], ["Si", 0.8333, 0.8333, 0.1166], ["Si", 0.6667, 1.0, 0.1166], ["Si", 0.8333, 0.3333, 0.1166], ["Si", 0.0, 0.6667, 0.1166], ["Si", 0.0, 0.1667, 0.1166], ["C", 0.1667, 0.6667, 0.1312], ["C", 0.3333, 0.0, 0.1312], ["C", 0.1667, 0.1667, 0.1312], ["C", 0.3333, 0.5, 0.1312], ["C", 0.5, 0.8333, 0.1312], ["C", 0.5, 0.3333, 0.1312], ["C", 0.6667, 0.6667, 0.1312], ["C", 0.8333, 0.0, 0.1312], ["C", 0.6667, 0.1667, 0.1312], ["C", 0.8333, 0.5, 0.1312], ["C", 0.0, 0.8333, 0.1312], ["C", 0.0, 0.3333, 0.1312], ["Si", 0.1667, 0.6667, 0.1749], ["Si", 0.3333, 0.0, 0.1749], ["Si", 0.1667, 0.1667, 0.1749], ["Si", 0.3333, 0.5, 0.1749], ["Si", 0.5, 0.8333, 0.1749], ["Si", 0.5, 0.3333, 0.1749], ["Si", 0.6667, 0.6667, 0.1749], ["Si", 0.8333, 0.0, 0.1749], ["Si", 0.6667, 0.1667, 0.1749], ["Si", 0.8333, 0.5, 0.1749], ["Si", 0.0, 0.8333, 0.1749], ["Si", 0.0, 0.3333, 0.1749], ["C", 1.0, 0.5, 0.1893], ["C", 0.1667, 0.8333, 0.1893], ["C", 0.0, 0.0, 0.1893], ["C", 0.1667, 0.3333, 0.1893], ["C", 0.3333, 0.6667, 0.1893], ["C", 0.3333, 0.1667, 0.1893], ["C", 0.5, 0.5, 0.1893], ["C", 0.6667, 0.8333, 0.1893], ["C", 0.5, 1.0, 0.1893], ["C", 0.6667, 0.3333, 0.1893], ["C", 0.8333, 0.6667, 0.1893], ["C", 0.8333, 0.1667, 0.1893], ["Si", 1.0, 0.5, 0.2332], ["Si", 0.1667, 0.8333, 0.2332], ["Si", 0.0, 0.0, 0.2332], ["Si", 0.1667, 0.3333, 0.2332], ["Si", 0.3333, 0.6667, 0.2332], ["Si", 0.3333, 0.1667, 0.2332], ["Si", 0.5, 0.5, 0.2332], ["Si", 0.6667, 0.8333, 0.2332], ["Si", 0.5, 1.0, 0.2332], ["Si", 0.6667, 0.3333, 0.2332], ["Si", 0.8333, 0.6667, 0.2332], ["Si", 0.8333, 0.1667, 0.2332], ["C", 0.1667, 0.6667, 0.2478], ["C", 0.3333, 0.0, 0.2478], ["C", 0.1667, 0.1667, 0.2478], ["C", 0.3333, 0.5, 0.2478], ["C", 0.5, 0.8333, 0.2478], ["C", 0.5, 0.3333, 0.2478], ["C", 0.6667, 0.6667, 0.2478], ["C", 0.8333, 0.0, 0.2478], ["C", 0.6667, 0.1667, 0.2478], ["C", 0.8333, 0.5, 0.2478], ["C", 0.0, 0.8333, 0.2478], ["C", 0.0, 0.3333, 0.2478], ["H", 0.1667, 0.6667, 0.2726], ["H", 0.3333, 0.0, 0.2726], ["H", 0.1667, 0.1667, 0.2726], ["H", 0.3333, 0.5, 0.2726], ["H", 0.5, 0.8333, 0.2726], ["H", 0.5, 0.3333, 0.2726], ["H", 0.6667, 0.6667, 0.2726], ["H", 0.8333, 0.0, 0.2726], ["H", 0.6667, 0.1667, 0.2726], ["H", 0.8333, 0.5, 0.2726], ["H", 0.0, 0.8333, 0.2726], ["H", 0.0, 0.3333, 0.2726], ["O", 0.7086, 0.7992, 0.7264], ["O", 0.6561, 0.8131, 0.9614], ["Nb", 0.5066, 0.1796, 0.9401], ["Zr", 0.9522, 0.5156, 0.7625], ["Nb", 0.1621, 0.0176, 0.8345], ["O", 0.1489, 0.0055, 0.9105], ["O", 0.1863, 0.3589, 0.8017], ["Zr", 0.3573, 0.8399, 0.783], ["O", 0.4884, 0.5064, 0.6741], ["O", 0.6605, 0.3272, 0.9626], ["O", 0.2976, 0.3052, 0.8998], ["O", 0.6154, 0.0309, 0.8734], ["O", 0.5691, 0.5349, 0.8995], ["O", 0.9683, 0.6422, 0.7242], ["O", 0.0293, 0.1822, 0.7196], ["O", 0.6599, 0.5156, 0.728], ["Nb", 0.0142, 0.1675, 0.8045], ["N", 0.3332, 0.6632, 0.9583], ["O", 0.1214, 0.4823, 0.9112], ["O", 0.6795, 0.0276, 0.7227], ["Zr", 0.9771, 0.8214, 0.9334], ["N", 0.9514, 0.2494, 0.8406], ["N", 0.7582, 0.612, 0.8437], ["Nb", 0.6847, 0.4895, 0.8036], ["O", 0.8306, 0.2539, 0.9009], ["O", 0.4418, 0.0641, 0.7792], ["N", 0.8575, 0.7977, 0.8923], ["O", 0.4793, 0.3643, 0.7813], ["O", 0.3464, 0.1466, 0.8523], ["O", 0.8735, 0.9568, 0.7899], ["Nb", 0.0192, 0.3472, 0.7014], ["O", 0.3857, 0.8344, 0.7315], ["O", 0.2441, 0.0057, 0.7317], ["Nb", 0.6829, 0.7042, 0.8709], ["O", 0.9483, 0.5058, 0.8607], ["Nb", 0.5382, 0.1107, 0.8454], ["Nb", 0.6585, 0.1836, 0.6977], ["N", 0.3056, 0.2661, 0.7302], ["N", 0.39, 0.9205, 0.8317], ["O", 0.1675, 0.8316, 0.6745], ["O", 0.8614, 0.6221, 0.7847], ["O", 0.0222, 0.5033, 0.6731], ["O", 0.6674, 0.859, 0.6718], ["O", 0.3447, 0.6921, 0.6762], ["O", 0.5034, 0.0181, 0.9607], ["O", 0.744, 0.3636, 0.7819], ["N", 0.0162, 0.0576, 0.8451], ["Nb", 0.4674, 0.4537, 0.7171], ["O", 0.1608, 0.3441, 0.6722], ["O", 0.153, 0.8086, 0.9606], ["O", 0.2581, 0.5767, 0.8547], ["Nb", 0.0712, 0.4593, 0.8397], ["O", 0.4968, 0.4957, 0.9631], ["Nb", 0.3419, 0.16, 0.7649], ["Zr", 0.4713, 0.363, 0.8691], ["O", 0.462, 0.489, 0.8361], ["N", 0.8433, 0.1866, 0.6751], ["N", 0.0852, 0.8134, 0.8402], ["O", 0.3068, 0.1559, 0.6723], ["N", 0.6748, 0.8546, 0.842], ["O", 0.6645, 0.3313, 0.6717], ["O", 0.8454, 0.3193, 0.7275], ["O", 0.5228, 0.2188, 0.8985], ["O", 0.5428, 0.7533, 0.8944], ["Zr", 0.6876, 0.1552, 0.7676], ["O", 0.5928, 0.9257, 0.7763], ["O", 0.9768, 0.9189, 0.7211], ["N", 0.825, 0.6891, 0.6746], ["O", 0.0249, 0.686, 0.9094], ["O", 0.8351, 0.6772, 0.963], ["Zr", 0.5154, 0.7789, 0.7107], ["O", 0.6703, 0.1375, 0.8159], ["O", 0.0087, 0.0276, 0.6701], ["O", 0.6072, 0.3314, 0.8376], ["Nb", 0.1927, 0.6702, 0.9288], ["N", 0.1833, 0.1036, 0.7924], ["Zr", 0.8446, 0.0913, 0.8715], ["Nb", 0.9486, 0.6855, 0.866], ["O", 0.1645, 0.7302, 0.7635], ["O", 0.003, 0.4846, 0.9613], ["Nb", 0.8293, 0.7032, 0.7155], ["Nb", 0.1791, 0.1731, 0.9279], ["Zr", 0.392, 0.505, 0.7917], ["O", 0.1459, 0.3067, 0.9606], ["O", 0.896, 0.2023, 0.7772], ["Nb", 0.1673, 0.0926, 0.7059], ["O", 0.0585, 0.5178, 0.8011], ["N", 0.3417, 0.1755, 0.9587], ["O", 0.0163, 0.9986, 0.9621], ["O", 0.1185, 0.5088, 0.7289], ["Nb", 0.9642, 0.3114, 0.9311], ["Zr", 0.8428, 0.9986, 0.7034], ["Zr", 0.5076, 0.6526, 0.936], ["O", 0.4136, 0.6989, 0.8047], ["Nb", 0.6826, 0.8363, 0.798], ["O", 0.5662, 0.2002, 0.7318], ["Zr", 0.4318, 0.7826, 0.857], ["Zr", 0.1835, 0.7209, 0.7117], ["N", 0.4286, 0.5808, 0.7385], ["O", 0.6282, 0.6398, 0.789], ["O", 0.3139, 0.7822, 0.8988], ["O", 0.5166, 0.024, 0.6725], ["O", 0.8395, 0.1825, 0.9632], ["O", 0.9959, 0.1581, 0.9104]]}, "structure_after_r2scan": {"lattice_angstrom": [[9.228, 5.328, 0.0], [-9.228, 5.328, 0.0], [0.0, 0.0, 43.19]], "sites_fractional": [["Si", 0.0014, 0.5035, 0.6353], ["Si", 0.1665, 0.8388, 0.6358], ["Si", 0.0014, 0.0063, 0.6333], ["Si", 0.1649, 0.3376, 0.6342], ["Si", 0.3319, 0.6722, 0.6359], ["Si", 0.3319, 0.171, 0.6344], ["Si", 0.4986, 0.5034, 0.6352], ["Si", 0.6648, 0.8383, 0.6342], ["Si", 0.502, 0.0072, 0.6343], ["Si", 0.6685, 0.3378, 0.6335], ["Si", 0.833, 0.6725, 0.635], ["Si", 0.8341, 0.1726, 0.6348], ["C", 0.1668, 0.6721, 0.6211], ["C", 0.3332, 0.0041, 0.6207], ["C", 0.1676, 0.1723, 0.6194], ["C", 0.3333, 0.5052, 0.621], ["C", 0.4981, 0.8375, 0.6205], ["C", 0.4999, 0.3377, 0.6207], ["C", 0.6645, 0.67, 0.6206], ["C", 0.8327, 0.0037, 0.6202], ["C", 0.6676, 0.171, 0.6192], ["C", 0.8349, 0.5054, 0.6206], ["C", 0.0011, 0.8381, 0.6203], ["C", 0.9997, 0.3373, 0.6194], ["Si", 0.1668, 0.6677, 0.5769], ["Si", 0.3331, 0.0004, 0.5766], ["Si", 0.1668, 0.1677, 0.5761], ["Si", 0.3333, 0.5011, 0.5767], ["Si", 0.4993, 0.8338, 0.5765], ["Si", 0.4997, 0.334, 0.5765], ["Si", 0.666, 0.6669, 0.5765], ["Si", 0.8331, 0.0007, 0.5763], ["Si", 0.6671, 0.1672, 0.576], ["Si", 0.834, 0.501, 0.5766], ["Si", 0.0003, 0.8338, 0.5765], ["Si", 0.9996, 0.3337, 0.5762], ["C", 0.1667, 0.5, 0.5618], ["C", 0.3333, 0.8333, 0.5618], ["C", 0.1667, 1.0, 0.5618], ["C", 0.3333, 0.3333, 0.5618], ["C", 0.5, 0.6667, 0.5618], ["C", 0.5, 0.1667, 0.5618], ["C", 0.6667, 0.5, 0.5618], ["C", 0.8333, 0.8333, 0.5618], ["C", 0.6667, 1.0, 0.5618], ["C", 0.8333, 0.3333, 0.5618], ["C", 0.0, 0.6667, 0.5618], ["C", 0.0, 0.1667, 0.5618], ["Si", 0.1667, 0.5, 0.5179], ["Si", 0.3333, 0.8333, 0.5179], ["Si", 0.1667, 1.0, 0.5179], ["Si", 0.3333, 0.3333, 0.5179], ["Si", 0.5, 0.6667, 0.5179], ["Si", 0.5, 0.1667, 0.5179], ["Si", 0.6667, 0.5, 0.5179], ["Si", 0.8333, 0.8333, 0.5179], ["Si", 0.6667, 1.0, 0.5179], ["Si", 0.8333, 0.3333, 0.5179], ["Si", 0.0, 0.6667, 0.5179], ["Si", 0.0, 0.1667, 0.5179], ["C", 0.1667, 0.6667, 0.5033], ["C", 0.3333, 0.0, 0.5033], ["C", 0.1667, 0.1667, 0.5033], ["C", 0.3333, 0.5, 0.5033], ["C", 0.5, 0.8333, 0.5033], ["C", 0.5, 0.3333, 0.5033], ["C", 0.6667, 0.6667, 0.5033], ["C", 0.8333, 0.0, 0.5033], ["C", 0.6667, 0.1667, 0.5033], ["C", 0.8333, 0.5, 0.5033], ["C", 0.0, 0.8333, 0.5033], ["C", 0.0, 0.3333, 0.5033], ["Si", 0.1667, 0.6667, 0.4596], ["Si", 0.3333, 0.0, 0.4596], ["Si", 0.1667, 0.1667, 0.4596], ["Si", 0.3333, 0.5, 0.4596], ["Si", 0.5, 0.8333, 0.4596], ["Si", 0.5, 0.3333, 0.4596], ["Si", 0.6667, 0.6667, 0.4596], ["Si", 0.8333, 0.0, 0.4596], ["Si", 0.6667, 0.1667, 0.4596], ["Si", 0.8333, 0.5, 0.4596], ["Si", 0.0, 0.8333, 0.4596], ["Si", 0.0, 0.3333, 0.4596], ["C", 1.0, 0.5, 0.4452], ["C", 0.1667, 0.8333, 0.4452], ["C", 0.0, 0.0, 0.4452], ["C", 0.1667, 0.3333, 0.4452], ["C", 0.3333, 0.6667, 0.4452], ["C", 0.3333, 0.1667, 0.4452], ["C", 0.5, 0.5, 0.4452], ["C", 0.6667, 0.8333, 0.4452], ["C", 0.5, 1.0, 0.4452], ["C", 0.6667, 0.3333, 0.4452], ["C", 0.8333, 0.6667, 0.4452], ["C", 0.8333, 0.1667, 0.4452], ["Si", 1.0, 0.5, 0.4013], ["Si", 0.1667, 0.8333, 0.4013], ["Si", 0.0, 0.0, 0.4013], ["Si", 0.1667, 0.3333, 0.4013], ["Si", 0.3333, 0.6667, 0.4013], ["Si", 0.3333, 0.1667, 0.4013], ["Si", 0.5, 0.5, 0.4013], ["Si", 0.6667, 0.8333, 0.4013], ["Si", 0.5, 1.0, 0.4013], ["Si", 0.6667, 0.3333, 0.4013], ["Si", 0.8333, 0.6667, 0.4013], ["Si", 0.8333, 0.1667, 0.4013], ["C", 0.1667, 0.6667, 0.3867], ["C", 0.3333, 0.0, 0.3867], ["C", 0.1667, 0.1667, 0.3867], ["C", 0.3333, 0.5, 0.3867], ["C", 0.5, 0.8333, 0.3867], ["C", 0.5, 0.3333, 0.3867], ["C", 0.6667, 0.6667, 0.3867], ["C", 0.8333, 0.0, 0.3867], ["C", 0.6667, 0.1667, 0.3867], ["C", 0.8333, 0.5, 0.3867], ["C", 0.0, 0.8333, 0.3867], ["C", 0.0, 0.3333, 0.3867], ["H", 0.1667, 0.6667, 0.3619], ["H", 0.3333, 0.0, 0.3619], ["H", 0.1667, 0.1667, 0.3619], ["H", 0.3333, 0.5, 0.3619], ["H", 0.5, 0.8333, 0.3619], ["H", 0.5, 0.3333, 0.3619], ["H", 0.6667, 0.6667, 0.3619], ["H", 0.8333, 0.0, 0.3619], ["H", 0.6667, 0.1667, 0.3619], ["H", 0.8333, 0.5, 0.3619], ["H", 0.0, 0.8333, 0.3619], ["H", 0.0, 0.3333, 0.3619], ["Si", 0.0001, 0.492, 0.9989], ["Si", 0.1643, 0.8232, 0.999], ["Si", 0.0025, 0.9948, 0.9999], ["Si", 0.1631, 0.3243, 0.9987], ["Si", 0.3323, 0.6602, 0.9987], ["Si", 0.3338, 0.1632, 0.9998], ["Si", 0.4989, 0.4939, 0.0008], ["Si", 0.6656, 0.8268, 0.9993], ["Si", 0.5001, 0.9962, 1.0], ["Si", 0.6676, 0.3308, 0.0015], ["Si", 0.8311, 0.6627, 0.0005], ["Si", 0.8331, 0.1638, 0.0007], ["C", 0.166, 0.66, 0.0139], ["C", 0.3312, 0.9938, 0.0134], ["C", 0.1673, 0.1624, 0.0143], ["C", 0.3302, 0.4931, 0.0138], ["C", 0.4995, 0.8294, 0.0135], ["C", 0.5, 0.3288, 0.0151], ["C", 0.6651, 0.6621, 0.0151], ["C", 0.8335, 0.9954, 0.0132], ["C", 0.666, 0.1627, 0.0149], ["C", 0.835, 0.4968, 0.0139], ["C", 0.0007, 0.8285, 0.0146], ["C", 0.0003, 0.3284, 0.0147], ["Si", 0.1665, 0.6653, 0.0578], ["Si", 0.3324, 0.9986, 0.0578], ["Si", 0.167, 0.1662, 0.0581], ["Si", 0.332, 0.4986, 0.0578], ["Si", 0.4997, 0.8325, 0.0578], ["Si", 0.4997, 0.3325, 0.0585], ["Si", 0.6663, 0.6661, 0.0584], ["Si", 0.8333, 0.9989, 0.0578], ["Si", 0.6664, 0.1658, 0.0585], ["Si", 0.8339, 0.4996, 0.0581], ["Si", 0.0004, 0.8326, 0.0582], ["Si", 0.0006, 0.3329, 0.0582], ["C", 0.1667, 0.5, 0.0727], ["C", 0.3333, 0.8333, 0.0727], ["C", 0.1667, 1.0, 0.0727], ["C", 0.3333, 0.3333, 0.0727], ["C", 0.5, 0.6667, 0.0727], ["C", 0.5, 0.1667, 0.0727], ["C", 0.6667, 0.5, 0.0727], ["C", 0.8333, 0.8333, 0.0727], ["C", 0.6667, 1.0, 0.0727], ["C", 0.8333, 0.3333, 0.0727], ["C", 0.0, 0.6667, 0.0727], ["C", 0.0, 0.1667, 0.0727], ["Si", 0.1667, 0.5, 0.1166], ["Si", 0.3333, 0.8333, 0.1166], ["Si", 0.1667, 1.0, 0.1166], ["Si", 0.3333, 0.3333, 0.1166], ["Si", 0.5, 0.6667, 0.1166], ["Si", 0.5, 0.1667, 0.1166], ["Si", 0.6667, 0.5, 0.1166], ["Si", 0.8333, 0.8333, 0.1166], ["Si", 0.6667, 1.0, 0.1166], ["Si", 0.8333, 0.3333, 0.1166], ["Si", 0.0, 0.6667, 0.1166], ["Si", 0.0, 0.1667, 0.1166], ["C", 0.1667, 0.6667, 0.1312], ["C", 0.3333, 0.0, 0.1312], ["C", 0.1667, 0.1667, 0.1312], ["C", 0.3333, 0.5, 0.1312], ["C", 0.5, 0.8333, 0.1312], ["C", 0.5, 0.3333, 0.1312], ["C", 0.6667, 0.6667, 0.1312], ["C", 0.8333, 0.0, 0.1312], ["C", 0.6667, 0.1667, 0.1312], ["C", 0.8333, 0.5, 0.1312], ["C", 0.0, 0.8333, 0.1312], ["C", 0.0, 0.3333, 0.1312], ["Si", 0.1667, 0.6667, 0.1749], ["Si", 0.3333, 0.0, 0.1749], ["Si", 0.1667, 0.1667, 0.1749], ["Si", 0.3333, 0.5, 0.1749], ["Si", 0.5, 0.8333, 0.1749], ["Si", 0.5, 0.3333, 0.1749], ["Si", 0.6667, 0.6667, 0.1749], ["Si", 0.8333, 0.0, 0.1749], ["Si", 0.6667, 0.1667, 0.1749], ["Si", 0.8333, 0.5, 0.1749], ["Si", 0.0, 0.8333, 0.1749], ["Si", 0.0, 0.3333, 0.1749], ["C", 1.0, 0.5, 0.1893], ["C", 0.1667, 0.8333, 0.1893], ["C", 0.0, 0.0, 0.1893], ["C", 0.1667, 0.3333, 0.1893], ["C", 0.3333, 0.6667, 0.1893], ["C", 0.3333, 0.1667, 0.1893], ["C", 0.5, 0.5, 0.1893], ["C", 0.6667, 0.8333, 0.1893], ["C", 0.5, 1.0, 0.1893], ["C", 0.6667, 0.3333, 0.1893], ["C", 0.8333, 0.6667, 0.1893], ["C", 0.8333, 0.1667, 0.1893], ["Si", 1.0, 0.5, 0.2332], ["Si", 0.1667, 0.8333, 0.2332], ["Si", 0.0, 0.0, 0.2332], ["Si", 0.1667, 0.3333, 0.2332], ["Si", 0.3333, 0.6667, 0.2332], ["Si", 0.3333, 0.1667, 0.2332], ["Si", 0.5, 0.5, 0.2332], ["Si", 0.6667, 0.8333, 0.2332], ["Si", 0.5, 1.0, 0.2332], ["Si", 0.6667, 0.3333, 0.2332], ["Si", 0.8333, 0.6667, 0.2332], ["Si", 0.8333, 0.1667, 0.2332], ["C", 0.1667, 0.6667, 0.2478], ["C", 0.3333, 0.0, 0.2478], ["C", 0.1667, 0.1667, 0.2478], ["C", 0.3333, 0.5, 0.2478], ["C", 0.5, 0.8333, 0.2478], ["C", 0.5, 0.3333, 0.2478], ["C", 0.6667, 0.6667, 0.2478], ["C", 0.8333, 0.0, 0.2478], ["C", 0.6667, 0.1667, 0.2478], ["C", 0.8333, 0.5, 0.2478], ["C", 0.0, 0.8333, 0.2478], ["C", 0.0, 0.3333, 0.2478], ["H", 0.1667, 0.6667, 0.2726], ["H", 0.3333, 0.0, 0.2726], ["H", 0.1667, 0.1667, 0.2726], ["H", 0.3333, 0.5, 0.2726], ["H", 0.5, 0.8333, 0.2726], ["H", 0.5, 0.3333, 0.2726], ["H", 0.6667, 0.6667, 0.2726], ["H", 0.8333, 0.0, 0.2726], ["H", 0.6667, 0.1667, 0.2726], ["H", 0.8333, 0.5, 0.2726], ["H", 0.0, 0.8333, 0.2726], ["H", 0.0, 0.3333, 0.2726], ["O", 0.7004, 0.7795, 0.7259], ["O", 0.6548, 0.8099, 0.9614], ["Nb", 0.5115, 0.1736, 0.9406], ["Zr", 0.9581, 0.5071, 0.7616], ["Nb", 0.1785, 0.9798, 0.8362], ["O", 0.1557, 0.9905, 0.9113], ["O", 0.1948, 0.3061, 0.797], ["Zr", 0.3797, 0.8165, 0.7808], ["O", 0.4915, 0.5033, 0.6743], ["O", 0.6614, 0.3236, 0.9628], ["O", 0.3001, 0.2858, 0.8988], ["O", 0.618, 0.0046, 0.8753], ["O", 0.5702, 0.5148, 0.8991], ["O", 0.9833, 0.6512, 0.7257], ["O", 0.9966, 0.1782, 0.7218], ["O", 0.6662, 0.4977, 0.7242], ["Nb", 0.029, 0.1223, 0.8053], ["N", 0.3347, 0.658, 0.9583], ["O", 0.1227, 0.4686, 0.911], ["O", 0.6832, 0.0427, 0.7252], ["Zr", 0.9781, 0.8111, 0.9337], ["N", 0.9713, 0.2205, 0.8412], ["N", 0.754, 0.5882, 0.8448], ["Nb", 0.685, 0.4595, 0.8042], ["O", 0.8411, 0.2342, 0.8995], ["O", 0.4694, 0.0394, 0.7722], ["N", 0.8594, 0.7872, 0.8928], ["O", 0.477, 0.319, 0.7804], ["O", 0.3593, 0.1191, 0.8545], ["O", 0.8839, 0.9112, 0.7911], ["Nb", 0.0153, 0.3397, 0.701], ["O", 0.4022, 0.7711, 0.7318], ["O", 0.2513, 0.9401, 0.7287], ["Nb", 0.687, 0.6873, 0.8715], ["O", 0.9332, 0.468, 0.8592], ["Nb", 0.5465, 0.0891, 0.8475], ["Nb", 0.6536, 0.1784, 0.699], ["N", 0.2745, 0.1926, 0.73], ["N", 0.3997, 0.9027, 0.8301], ["O", 0.1706, 0.8493, 0.6744], ["O", 0.8659, 0.5995, 0.7879], ["O", 0.0142, 0.5008, 0.6729], ["O", 0.6587, 0.8425, 0.6724], ["O", 0.3349, 0.6799, 0.6746], ["O", 0.5052, 0.013, 0.9613], ["O", 0.7474, 0.3408, 0.7825], ["N", 0.034, 0.0247, 0.8455], ["Nb", 0.4671, 0.3758, 0.7119], ["O", 0.1557, 0.3406, 0.6721], ["O", 0.1528, 0.7992, 0.9606], ["O", 0.2529, 0.5515, 0.8521], ["Nb", 0.063, 0.4288, 0.8387], ["O", 0.4963, 0.4913, 0.9633], ["Nb", 0.3492, 0.1231, 0.7638], ["Zr", 0.4774, 0.3438, 0.869], ["O", 0.4574, 0.4475, 0.8329], ["N", 0.8342, 0.1776, 0.6749], ["N", 0.0893, 0.7721, 0.8428], ["O", 0.3232, 0.1718, 0.6726], ["N", 0.6778, 0.8321, 0.842], ["O", 0.667, 0.3294, 0.6714], ["O", 0.8409, 0.3221, 0.7289], ["O", 0.5374, 0.2077, 0.899], ["O", 0.5334, 0.7236, 0.893], ["Zr", 0.7133, 0.1377, 0.7706], ["O", 0.6185, 0.9069, 0.7783], ["O", 0.9767, 0.9105, 0.7218], ["N", 0.8291, 0.6836, 0.6743], ["O", 0.0173, 0.6662, 0.9104], ["O", 0.8326, 0.6712, 0.963], ["Zr", 0.4968, 0.6866, 0.706], ["O", 0.6808, 0.1189, 0.8183], ["O", 0.0089, 0.0178, 0.6712], ["O", 0.6145, 0.3086, 0.8384], ["Nb", 0.1894, 0.6546, 0.9294], ["N", 0.1958, 0.0468, 0.7936], ["Zr", 0.8532, 0.0671, 0.8721], ["Nb", 0.9435, 0.6506, 0.8671], ["O", 0.1807, 0.7112, 0.7651], ["O", 0.0074, 0.4787, 0.9608], ["Nb", 0.8274, 0.6868, 0.7152], ["Nb", 0.1867, 0.1593, 0.9284], ["Zr", 0.3926, 0.4684, 0.7884], ["O", 0.1449, 0.2973, 0.9602], ["O", 0.901, 0.1559, 0.7805], ["Nb", 0.1695, 0.0274, 0.7035], ["O", 0.0523, 0.4675, 0.7983], ["N", 0.3454, 0.1712, 0.9591], ["O", 0.0193, 0.9909, 0.962], ["O", 0.1219, 0.5042, 0.7277], ["Nb", 0.9695, 0.2958, 0.9312], ["Zr", 0.8347, 0.9918, 0.7042], ["Zr", 0.5089, 0.6467, 0.9366], ["O", 0.4198, 0.666, 0.8021], ["Nb", 0.6911, 0.8016, 0.7985], ["O", 0.531, 0.2165, 0.7244], ["Zr", 0.4258, 0.7558, 0.8565], ["Zr", 0.1995, 0.7219, 0.7128], ["N", 0.4188, 0.4942, 0.7345], ["O", 0.6261, 0.6016, 0.7863], ["O", 0.3069, 0.7587, 0.8977], ["O", 0.5164, 0.0266, 0.6725], ["O", 0.8372, 0.1771, 0.9629], ["O", 0.0001, 0.1397, 0.9114]]}, "definitions": "The barrier for holes is the channel's valence edge less the insulator's, and that for electrons is the insulator's conduction edge less the channel's. By our own rule, the glass's valence edge passes over one filled level for every 20 anions, which in oxides usually puts it 0.2 to 0.7 eV under the highest, and with nitrogen can put it further. Its conduction edge passes over up to as many empty levels that are spread over fewer than ten atoms.", "run_times": ["r²SCAN and HSE06 on the channel's crystal (8 atoms): 8 s on 16 vCPUs (Intel Xeon).", "melt, quench and vibrations of the glass with PET-MAD, 6 runs (102 atoms): 4,141 to 4,294 s each on 4 vCPUs (AMD EPYC).", "r²SCAN relaxation of the glass in the DFT code, 6 runs (102 atoms): 240 to 1,020 s each on 16 vCPUs (Intel Xeon).", "levels of the glass in the DFT code, once with HSE06 and twice with dielectric-dependent PBE0, 6 runs (102 atoms): 253 to 1,214 s each on 16 vCPUs (AMD EPYC, Intel Xeon).", "melt and quench of the insulator on the channel with PET-MAD, 10 runs (272 atoms): 1,066 to 2,393 s each on 16 vCPUs (AMD EPYC, Intel Xeon).", "r²SCAN relaxation of the stack in the DFT code, 10 runs (368 atoms): 177 to 637 s each on 16 vCPUs (AMD EPYC, Intel Xeon)."]}